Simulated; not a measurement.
{"formula": "NbZnAl", "space_group": "Imma", "property": "electric field gradients and quadrupole couplings", "method": {"name": "r²SCAN", "program": "dft", "known_error": "In our tests on 74 crystals, 83 quadrupole couplings of various elements lay typically 10% from the measured ones, and within 25% four times in five, though small ones can be far off."}, "notes": ["The gradients are for atoms at rest. Vzz is the tensor's principal value of largest size. A coupling is the size of eQVzz/h, for the isotope's tabulated quadrupole moment Q (Stone, IAEA, INDC(NDS)-0833, 2021)."], "caution": "Some of these results are doubtful; see the notes after them.", "values": {"sites": {"Nb": {"Vzz_1e21_V_per_m2": 2.14, "asymmetry": 0.63, "isotope": "93Nb", "quadrupole_coupling_size_MHz": 16.5, "highest_NQR_line_MHz": 2.67}, "Zn": {"Vzz_1e21_V_per_m2": 1.36, "asymmetry": 0.57, "isotope": "67Zn", "quadrupole_coupling_size_MHz": 4.0, "highest_NQR_line_MHz": 1.14}, "Al": {"Vzz_1e21_V_per_m2": 0.67, "asymmetry": 0.03, "Vzz_axis": "at 34° to its shortest bond (to Zn)", "isotope": "27Al", "quadrupole_coupling_size_MHz": 2.37, "highest_NQR_line_MHz": 0.712}}}, "structure": {"cell": {"a": 4.983, "b": 5.131, "c": 7.115}, "sites": [["Nb", "4e", 0, 0.25, 0.6286], ["Zn", "4c", 0.25, 0.25, 0.25], ["Al", "4a", 0, 0, 0]], "relaxed_in": "r²SCAN", "starting_structure": "a calculated one from the Alexandria database"}, "ground_state": {"method": "r²SCAN", "program": "dft", "energy_above_hull_meV_per_atom": 0, "magnetic_order": "none"}, "notes_on_the_results": {"notes": ["Among the atoms of Al, Vzz lies along 2 different directions.", "By Löwdin's projections, Al's p orbital along the axis of Vzz holds 0.93 electrons, and the two across it 0.95 each on average. These counts move charge from anions to cations, so they compare only between sites with like neighbours, and to about 0.03 electron. In our tests an imbalance of under 0.2 electron followed the gradient poorly.", "At Nb and Zn, a coarser mesh of k-points may change the gradient by up to a quarter, or by 0.04 × 10²¹ V/m² where it is small."]}, "run_times": {"this_property": ["r²SCAN single point with electric field gradients (6 atoms, 4,320 k-points): 15 s on 16 vCPUs (AMD EPYC).", "r²SCAN single point with electric field gradients (6 atoms, 2,025 k-points): 20 s on 4 vCPUs (AMD EPYC).", "r²SCAN single point (6 atoms, 10×10×10 k-mesh): 15 s on 4 vCPUs (AMD EPYC).", "Together these used 6.3 vCPU-minutes."]}}